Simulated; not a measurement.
{"formula": "InTaO3", "space_group": "C2/m", "property": "Seebeck coefficient against doping and temperature", "of": {"carriers": "electrons"}, "method": {"name": "Boltzmann equation at a constant relaxation time, on r²SCAN's bands with spin–orbit coupling", "program": "The DFT code and BoltzTraP2 26.3.1", "known_error": "In our only tests with gaps over 1 eV in r²SCAN, on three oxides and TiCoSb, whose gaps reach 2.2 eV, it fell short of all 14 measured coefficients, typically by a third. Our checks add no k-points between the lines that a note describes, so a value can occasionally be off by several times what they show, above all where many bands cross near an edge, as in a supercell."}, "notes": ["Each mass is that of one parabolic band with as many electrons and the same conductivity or Seebeck coefficient.", "The values without an axis are for grains of all orientations side by side. In so low a symmetry the axes are the conductivity's principal ones, which are found anew at each doping and temperature.", "While one sign of carrier conducts, the coefficient depends on how the relaxation time changes with energy, and not on its length. The second set of values has scattering in proportion to the density of states, which in doped crystals missed measurements by more, nearly always falling short, and sometimes had the wrong sign.", "The highest power factor is sought among the dopings of 10¹⁷ to 10²¹ per cm³ that give the coefficient the carriers' own sign, and leave the Fermi level within 0.5 eV of the gap.", "Doping only moves the Fermi level in the static crystal's bands, which is crude at 10²¹ per cm³. Phonon drag and polarons are left out, and whether the crystal can be so doped or so heated isn't calculated.", "The remaining notes are on the crystal's structure and ground state.", "The gap of an oxide of Zn, Cd, In or tetravalent Sn in r²SCAN is often half the real one."], "structure": {"cell": {"a": 9.548, "b": 8.367, "c": 8.643, "beta": 100.04}, "sites": [["In", "4g", 0, 0.2198, 0], ["In", "4i", 0.2623, 0, 0.7555], ["Ta", "4h", 0, 0.2975, 0.5], ["Ta", "4i", 0.233, 0, 0.3143], ["O", "4i", 0.125, 0, 0.1135], ["O", "4i", 0.3793, 0, 0.5507], ["O", "8j", 0.1166, 0.1585, 0.41], ["O", "8j", 0.132, 0.3294, 0.7024]], "relaxed_in": "r²SCAN", "starting_structure": "a calculated one from the Open Quantum Materials Database"}, "values": {"net_doping_per_cm3": [1e+18, 1e+19, 1e+20, 1e+21], "seebeck_coefficient_microvolt_per_K": {"300 K": [-496, -300, -128, -50], "600 K": [-601, -404, -217, -84], "900 K": [-668, -470, -277, -113]}, "seebeck_coefficient_with_scattering_by_density_of_states_microvolt_per_K": {"300 K": [-442, -248, -79, 17], "600 K": [-528, -331, -142, 0], "900 K": [-587, -389, -195, -29]}, "seebeck_coefficient_by_axis_microvolt_per_K": {"best conducting": {"300 K": [-501, -306, -134, -62], "600 K": [-615, -418, -232, -97], "900 K": [-683, -485, -292, -123]}, "second": {"300 K": [-494, -299, -125, -31], "600 K": [-589, -392, -203, -64], "900 K": [-653, -456, -263, -104]}, "third": {"300 K": [-490, -294, -120, -42], "600 K": [-590, -392, -206, -72], "900 K": [-654, -457, -264, -100]}}, "conductivity_over_relaxation_time_1e18_per_ohm_m_s": {"300 K": [0.042, 0.41, 3.8, 23], "600 K": [0.034, 0.34, 3.1, 20], "900 K": [0.025, 0.25, 2.4, 17]}, "conductivity_over_relaxation_time_by_axis_1e18_per_ohm_m_s": {"best conducting": {"300 K": [0.052, 0.52, 5.0, 37], "600 K": [0.046, 0.46, 4.4, 33], "900 K": [0.037, 0.37, 3.5, 27]}, "second": {"300 K": [0.039, 0.39, 3.6, 17], "600 K": [0.03, 0.3, 2.8, 15], "900 K": [0.021, 0.21, 2.0, 12]}, "third": {"300 K": [0.033, 0.33, 3.0, 15], "600 K": [0.025, 0.25, 2.3, 13], "900 K": [0.018, 0.18, 1.7, 11]}}, "undoped_seebeck_coefficient_microvolt_per_K": {"900 K": -504}, "undoped_seebeck_coefficient_with_scattering_by_density_of_states_microvolt_per_K": {"900 K": -926}, "undoped_seebeck_coefficient_by_axis_microvolt_per_K": {"best conducting": {"900 K": -817}, "second": {"900 K": 33}, "third": {"900 K": -925}}, "undoped_conductivity_over_relaxation_time_1e18_per_ohm_m_s": {"900 K": 4e-05}, "undoped_conductivity_over_relaxation_time_by_axis_1e18_per_ohm_m_s": {"best conducting": {"900 K": 5e-05}, "second": {"900 K": 4.8e-05}, "third": {"900 K": 2.3e-05}}, "undoped_carriers_of_each_sign_per_cm3": {"900 K": 1100000000000000.0}, "fermi_level_above_the_conduction_band_bottom_eV": {"300 K": [-0.09, -0.02, 0.06, 0.24], "600 K": [-0.23, -0.11, 0.02, 0.21], "900 K": [-0.42, -0.24, -0.05, 0.18]}, "conductivity_mass_in_electron_masses": {"300 K": [0.68, 0.68, 0.73, 1.2], "600 K": [0.83, 0.84, 0.89, 1.4], "900 K": [1.1, 1.1, 1.2, 1.7]}, "seebeck_mass_in_electron_masses": {"300 K": [1.0, 1.0, 1.1, 1.7], "600 K": [1.1, 1.2, 1.2, 1.5], "900 K": [1.3, 1.3, 1.3, 1.4]}, "highest_power_factor_over_relaxation_time_1e10_W_per_m_K2_s": {"300 K": 6.3, "600 K": 17, "900 K": 25}, "doping_at_that_power_factor_per_cm3": {"300 K": 9e+19, "600 K": 3e+20, "900 K": 4e+20}, "seebeck_coefficient_at_that_power_factor_microvolt_per_K": {"300 K": -135, "600 K": -137, "900 K": -166}, "gap_of_these_bands_eV": 2.01}, "ground_state": {"method": "r²SCAN", "program": "dft", "energy_above_hull_meV_per_atom": 79, "magnetic_order": "none"}, "notes_on_the_results": {"notes": ["The bands have a gap of 2.01 eV, against a gap of 2.03 eV without spin–orbit coupling.", "Within 0.3 eV of their bottom, the conduction bands have minima at a point near k = (0, 0.47, 0.5) (2 valleys) and at the zone-boundary point k = (1, 0, −0.5) (one valley, 0.20 eV higher). Here k is in the reciprocal axes of the conventional cell. Valleys with a barrier of under 15 meV between them count as one. Where two bands cross, the interpolation can make the crossing look like a valley.", "The sums count the calculated bands' states within 1.2 eV of the band edges, with BoltzTraP2's limit on the Fermi function's argument (fd._FD_XMAX) set to 60. For the second set, our script finds the mean squared velocity at each energy in bins of 0.005 meV, on up to eight randomly shifted k-meshes.", "BoltzTraP2 interpolated the bands from 693 k-points that symmetry leaves distinct, and misses further points near the edges by about 1 meV. The crystal's lattice planes lie up to 8.5 Å apart, so each k-point near a band edge was put on a line of 16 across the zone, at right angles to those planes. As a check, the sums were repeated with lines of half as many, and with a Fourier series that is smoother from one line to the next, each time with other random shifts. That changes the given tables of Seebeck coefficients and conductivities by 1% or less, with a coefficient's size taken as at least 86 μV/K and at most 500.", "The undoped values hang on the gap, and the coefficient above all on the assumption that electrons and holes have the same relaxation time. At 900 K they hold only for a perfect crystal, since a real one's defects can outnumber so few carriers. At 300 and 600 K so few carriers cross the gap that they aren't given."]}, "run_times": {"this_property": ["r²SCAN+SOC single point with band energies, 3 runs (20 atoms, 30 k-points): from 25 s (bands at 30 k-points) to 2.2 min (bands at 210 k-points) on 16 vCPUs (AMD EPYC), summing to 3.1 min.", "r²SCAN+SOC single point with band energies, 3 runs (20 atoms, 30 k-points, bands at 151 k-points): 65 s to 2.2 min each on 16 vCPUs (Intel Xeon), summing to 4.5 min.", "BoltzTraP2, band interpolation and Boltzmann transport, 3 runs (20 atoms, 9 bands): from 11 s to 15 s (both of those: 693 irreducible k-points) on 4 vCPUs (AMD EPYC), summing to 40 s.", "BoltzTraP2, band interpolation and search for valleys (20 atoms, 9 bands, 246 irreducible k-points): 3 s on 4 vCPUs (AMD EPYC).", "Together these used 2.1 vCPU-hours."]}}